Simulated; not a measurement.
{"formula": "LaAs2", "space_group": "Cc", "property": "point defect", "of": {"defect": "O on As's site", "site": ["As", "4a", 0.2029, 0.3772, 0.0967]}, "method": {"name": "DD-RSH-CAM supercell at one k-point, with the atoms held where r²SCAN left them after a search in PBEsol, and corrected for its size", "program": "VASP 6.6.1, with our DFT code for the band gap and the permittivities, our DFT code for the step to the valence-band top, and pydefect 0.10.1 for the correction", "known_error": "Seventeen donors' levels were 0.19 eV from measured ones on average, but the six deeper than 0.1 eV were 0.4 off and the worst 1.7. Any check of this hybrid's levels against measurement, here or in the notes, used r²SCAN's step from the supercell's highest filled level to the valence-band top. None was repeated with the hybrid's own step, which is used here. That step is calculated in our DFT code, and is taken to be the same in VASP."}, "notes": ["Only the nearest neighbours are listed, so longer bonds may be left out."], "caution": "Some of these results are doubtful; see the notes after them.", "values": {"host_band_gap_eV": 0.87, "stable_charges": [1, -1], "transition_levels": [{"charges": "+1/-1", "above_valence_band_eV": 0.63, "below_conduction_band_eV": 0.24}]}, "structure": {"cell": {"a": 12.981, "b": 14.556, "c": 9.155, "beta": 134.81}, "sites": [["La", "4a", 0, 0.0405, 0], ["La", "4a", 0.1048, 0.4584, 0.304], ["La", "4a", 0.1833, 0.2218, 0.6023], ["La", "4a", 0.3898, 0.1973, 0.2067], ["As", "4a", 0.0803, 0.1286, 0.7864], ["As", "4a", 0.2029, 0.3772, 0.0967], ["As", "4a", 0.2926, 0.1274, 0.4276], ["As", "4a", 0.3136, 0.0256, 0.6752], ["As", "4a", 0.3201, 0.3735, 0.9687], ["As", "4a", 0.3947, 0.3725, 0.6937], ["As", "4a", 0.479, 0.1188, 0.9879], ["As", "4a", 0.4858, 0.2477, 0.6289]], "relaxed_in": "r²SCAN", "starting_structure": "a measured one from the Crystallography Open Database"}, "ground_state": {"method": "r²SCAN", "program": "our DFT code", "energy_above_hull_meV_per_atom": 0, "magnetic_order": "none"}, "notes_on_the_results": {"notes": ["Charges from +1 to −1 were calculated, in a supercell of 48 atoms whose images lie 9.8 Å apart. There, at one mean-value k-point, away from Γ, VASP relaxed twelve defect structures with PBEsol, and then, with r²SCAN, the best at each charge that the defect held. A relaxation stops, often at its first step in the second functional, once it is predicted to gain under 4 meV more in the first or 8 meV in the second, and that gain is counted. One that runs out of steps may have up to 50 meV left. The size correction (after Kumagai and Oba) uses a static permittivity of 25 to 26 by axis. Of three sites it is on the one that is lowest at a charge of +1, by 1.98 and 2.17 eV in PBEsol. Its other charges were started only there, and on another site its levels may differ. Of the eight sites that As has, only three were calculated.", "VASP then ran DD-RSH-CAM on three of the defect's structures and on the perfect cell, with the atoms held. Those are the states that were stable in r²SCAN or might become so, and the hybrid hasn't tested any other charge. The valence-band top is the perfect cell's highest level, moved by DD-RSH-CAM's own step from its k-point to the true top, and the gap of 0.9 eV is DD-RSH-CAM's by our DFT code. The step from the perfect cell's highest filled level to the valence-band top is 0.25 eV, by two DD-RSH-CAM runs in our DFT code on r²SCAN's structures: the perfect supercell at its one k-point, and the crystal's own cell on a k-mesh. Having only one k-point shifts that level, usually downwards through the exact exchange, and counting the step from it cancels that error. DD-RSH-CAM's share of exact exchange falls from 100% at short range to 6% at long range, which is the inverse of the crystal's electronic permittivity, and is half way between at 0.4 Å.", "As the Fermi level rises through the gap, the defect's charge goes from +1 to −1. (+1/−1) lies 0.63 eV above the valence-band top and 0.24 eV below the conduction-band bottom. It takes more than one electron at once (negative U), and there the charge 0 lies 0.23 eV higher by a hydrogen-like estimate.", "Counting from the valence-band top, the study from r²SCAN's energies, in HSE06's gap of 1.1 eV, has (+1/−1) at 0.68 eV. That puts (+1/−1) 0.37 eV below HSE06's conduction-band bottom.", "At a charge of +1, it has 3 La at 2.31 to 2.45 Å, where As had 1 As at 2.49 Å (of which 1 As is now 3.57 Å away), and lies 1.1 Å off the site. At a charge of −1, it has 3 La at 2.33 Å, where As had 1 As at 2.49 Å (of which 1 As is now 3.06 Å away), and lies 1.3 Å off the site, and one As atom has moved 0.7 Å towards the defect's site.", "Much of the conduction-band bottom lies on La, whose 4f levels r²SCAN misplaces, so the defect's levels are less sure than usual.", "Another form of this crystal is 1 meV per atom lower, so this one may be unstable to a distortion that this supercell can't hold.", "The remaining notes are on the crystal's structure and ground state.", "At its size, the gap in r²SCAN is typically 20 to 40% too narrow, by our tests, and can be under half the real one."]}, "run_times": {"this_property": ["Our DFT code, r²SCAN DFPT permittivity and Born charges with their ground state (24 atoms, 48 k-points, further k-points of its own for the field's response): 5.9 min on 16 vCPUs (Intel Xeon).", "Our DFT code, RPA@r²SCAN dielectric matrix at one q-point with its ground state (24 atoms, 1 k-point, 2,560 empty bands, 100 eV screening cutoff): 1.7 min on 16 vCPUs (Intel Xeon).", "Our DFT code, DD-RSH-CAM single point (24 atoms, 3×3×3 k-mesh): 7.4 min on 32 vCPUs (Intel Xeon).", "Our DFT code, DD-RSH-CAM's screened stand-in single point with band energies (24 atoms, 3×3×3 k-mesh, bands at 3 k-points): 7.3 min on 32 vCPUs (Intel Xeon).", "Our DFT code, r²SCAN single point (24 atoms, 16 k-points): 32 s on 4 vCPUs (Intel Xeon).", "Our DFT code, HSE06 single point with band energies (24 atoms, 3×3×3 k-mesh, bands at 3 k-points): 11 min on 32 vCPUs (Intel Xeon).", "Our DFT code, r²SCAN single point with band energies (24 atoms, 36 k-points, bands at 4 k-points): 29 s on 16 vCPUs (Intel Xeon).", "Our DFT code, r²SCAN DFPT Γ-point phonons, permittivity and Born charges with their ground state (24 atoms, 48 k-points, further k-points of its own for the field's response): 14 min on 16 vCPUs (Intel Xeon).", "pydefect, finite-size charge corrections, 13 runs: 2 to 3 s each on 4 vCPUs, summing to 30 s.", "Our DFT code, DD-RSH-CAM single point of the perfect supercell for the step to the valence-band top (48 atoms, 1 k-point): 45 s on 16 vCPUs (Intel Xeon).", "Our DFT code, DD-RSH-CAM single point with band edges for the step to the valence-band top (24 atoms, 64 k-points): 1.8 min on 16 vCPUs (Intel Xeon).", "Its runs, timed or not, include those on the perfect crystal, and the semilocal search for the defect's structures."]}}